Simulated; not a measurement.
{"formula": "Cs2SrU3S8", "space_group": "R3m", "property": "effective masses", "method": {"name": "r²SCAN+rVV10 without spin–orbit coupling or phonons, as the bare bands' conductivity masses, averaged over each edge's carriers at 300 K", "program": "The DFT code and BoltzTraP2 26.3.1", "known_error": "We have no test on magnets or on bands as narrow as its holes', whose masses depend strongly on the functional, and whose real carriers often hop as small polarons."}, "notes": ["A carrier's mass is the harmonic mean over directions.", "The distance to the next band is the least at one k-point, among the states within 0.1 eV of the edge.", "A density-of-states mass is that of one band with both spins which would hold as many carriers.", "The moments are held in their order, which a real crystal may have lost at 300 K. Another order, even of nearly the same energy, can halve or double a heavy mass.", "Values are capped at 50 mₑ. A heavier mass is only rough, and the interpolation's noise can make it far too light.", "In reality an actinide's 5f bands are much changed by spin–orbit coupling and by correlation, which are left out, so the figures for any edge that is made of them are only a rough guide.", "Coordinates of k are in the reciprocal axes of the conventional cell.", "The remaining notes are on the crystal's structure and ground state.", "A partly filled 5f shell has several states in r²SCAN, and a calculation can end in one that is up to 0.1 eV per atom above the lowest, with another gap and another ranking of the magnetic orders.", "The ground state's moments on uranium are the spins alone, without the orbital moments that spin–orbit coupling brings. The real moments on uranium, and their order, may be quite different, or they may vanish.", "r²SCAN puts the filled 5f levels of uranium too high and the empty ones too low, so the real gap may be much wider than r²SCAN's.", "r²SCAN+rVV10 can choose the wrong magnetic order, or give one to a crystal that really has none."], "caution": "Some of these results are doubtful; see the notes after them.", "values": {"electron_mass_mₑ": 2.9, "electron_masses_by_direction_mₑ": {"in the ab plane": 2.0, "along c": "over 50"}, "electron_density_of_states_mass_mₑ": 4.7, "effective_density_of_conduction_states_at_300_K_per_cm3": 2.6e+20, "conduction_bottom_at": "near k = (0.33, 0.34, 0.38)", "distance_to_the_next_conduction_band_of_its_spin_eV": 0.03, "distance_to_the_conduction_bottom_of_the_other_spin_eV": 1.05, "hole_mass_mₑ": 7.0, "hole_masses_by_direction_mₑ": {"in the ab plane": 4.7, "along c": "over 50"}, "hole_density_of_states_mass_mₑ": 5.8, "effective_density_of_valence_states_at_300_K_per_cm3": 3.5e+20, "valence_top_at": "near k = (0.33, 0.34, 0.38)", "distance_to_the_next_valence_band_of_its_spin_eV": 0.0, "distance_to_the_valence_top_of_the_other_spin_eV": 1.76}, "structure": {"cell": {"a": 8.232, "c": 25.338}, "sites": [["Cs", "3a", 0, 0, 0], ["Cs", "3a", 0, 0, 0.3476], ["Sr", "3a", 0, 0, 0.5092], ["U", "9b", 0.165, 0.835, 0.831], ["S", "3a", 0, 0, 0.2172], ["S", "3a", 0, 0, 0.7754], ["S", "9b", 0.1585, 0.8415, 0.1095], ["S", "9b", 0.1841, 0.8159, 0.5565]], "relaxed_in": "r²SCAN+rVV10", "starting_structure": "a calculated one from the Alexandria database"}, "ground_state": {"method": "r²SCAN+rVV10", "program": "dft", "energy_above_hull_meV_per_atom": 42, "magnetic_order": "ferromagnetic", "kind_of_order_is_decided_in_this_method": false}, "notes_on_the_results": {"notes": ["Electrons, whose edge lies at a point near k = (0.33, 0.34, 0.38): 1.96 mₑ in the ab plane and 1000 along c, with a harmonic mean of 2.94. Their density-of-states mass, that of one band with both spins which would hold as many carriers as all their valleys do, is 4.74 mₑ. At the edge's own wavevector, the next band of its spin lies 0.19 eV higher. Among the states within 0.1 eV of the edge, that vertical distance falls to about 0.03 eV. The other spin's edge lies about 1.05 eV higher.", "Holes, whose edge lies at a point near k = (0.33, 0.34, 0.38): 4.67 mₑ in the ab plane and 6500 along c, with a harmonic mean of 7.01. Their density-of-states mass, that of one band with both spins which would hold as many carriers as all their valleys do, is 5.78 mₑ. At the edge's own wavevector, the next band of its spin lies 0.26 eV lower. Among the states within 0.1 eV of the edge, that vertical distance falls to zero. The other spin's edge lies about 1.76 eV lower.", "HSE06 puts the conduction bottom at zone-boundary point k = (0, 0.5, 1), so the electrons' masses may differ from these.", "HSE06 puts the valence top at Γ, so the holes' masses may differ from these.", "The gap of these bands, 0.40 eV, is well under HSE06's, 2.35, so their edges may be other states than the real ones, or have other shapes.", "The remaining notes are on the crystal's structure and ground state.", "The magnetic order is undecided, since the lowest states are too close to rank with confidence."]}, "run_times": {"this_property": ["r²SCAN+rVV10 single point with band energies, 6 runs (14 atoms, 98 k-points, spin-polarised): from 13 s (bands at 2 k-points) to 95 s (bands at 230 k-points) on 16 vCPUs, summing to 5.8 min.", "BoltzTraP2, band interpolation and Boltzmann transport (14 atoms, 7 bands, 324 irreducible k-points): 4 s on 4 vCPUs (AMD EPYC).", "Together these used 92 vCPU-minutes."]}}